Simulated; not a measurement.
{"formula": "LaMg9Ag3", "space_group": "C2/m", "property": "optical response and colour of a metal", "method": {"name": "r²SCAN", "program": "dft", "known_error": "In our tests on 21 metals, its reflectance near 633 nm missed the measured one by 4 percentage points in the median, but by 19 to 28 in copper, TiN and AuAl₂, and in an earlier test by 38 in VN."}, "notes": ["The spectrum is that of independent particles, without local fields or spin–orbit coupling. The free electrons' damping isn't calculated, but taken as 0.1 eV. The transitions between bands are smeared by 0.1 eV, and their lifetimes, which would smooth peaks and dips, are left out.", "A reflectance is a flat surface's at normal incidence, and the colour is that of its mirror reflection in daylight. They and ε are means over polarisations. The film is free-standing and has that mean ε, and the sunlight is AM1.5G. The sphere is far smaller than the wavelength, and a value for a range is a mean over photon energy.", "r²SCAN puts the filled d bands of Ag too high, so any transitions from them begin too low, in a true metal by some tenths of an eV. r²SCAN misplaces the f levels of La, so the transitions from or to them are unreliable.", "The lowest plasmon is taken as the first energy at which ε₁ rises through zero with an ε₂ under 2, or under 5 if that zero is sharp. The strongest peak of energy loss can lie far higher. Over 8 eV ε₁ often grazes zero, so the plasmon can be many eV wide, and another zero could have counted. Its energy hasn't been tested against measurement."], "structure": {"cell": {"a": 5.605, "b": 14.373, "c": 7.463, "beta": 109.37}, "sites": [["La", "2a", 0, 0, 0], ["Mg", "2c", 0, 0, 0.5], ["Mg", "8j", 0.0955, 0.3896, 0.214], ["Mg", "8j", 0.1621, 0.1781, 0.3411], ["Ag", "2d", 0, 0.5, 0.5], ["Ag", "4e", 0.25, 0.25, 0]], "relaxed_in": "r²SCAN", "starting_structure": "a calculated one from the Alexandria database"}, "values": {"unscreened_plasma_energy_of_free_electrons_eV": 3.98, "least_unscreened_plasma_energy_over_polarisations_eV": 3.63, "polarisation_of_plasmon_and_onset": "in the direction in which the crystal conducts best", "lowest_plasmon_eV": 10.05, "interband_onset_eV": null, "reflectance_percent": {"450 nm": 65, "550 nm": 72, "633 nm": 73, "650 nm": 72}, "permittivity_at_633_nm": {"ε1": -16, "ε2": 18}, "interband_ε2": {"0.5 eV": 130, "0.75 eV": 68, "1 eV": 44, "1.25 eV": 30, "1.5 eV": 25, "2 eV": 17, "3 eV": 9.0, "5 eV": 2.3}, "plasmonic_quality_−ε1/ε2_at_633_nm": 0.9, "colour_CIELAB": {"L*": 88, "a*": 0, "b*": 5, "C*": 5}, "sunlight_absorbed_by_an_opaque_piece_percent": 27, "daylight_through_a_10_nm_film_percent": 27, "width_of_hyperbolic_range_eV": 0.0, "absorption_of_a_small_sphere_in_water_um2_per_um3": {"400 to 700 nm": 17, "700 to 1350 nm": 3.7}, "mean_interband_ε2_from_800_to_2500_nm": 52}, "ground_state": {"method": "r²SCAN", "program": "dft", "energy_above_hull_meV_per_atom": 0, "magnetic_order": "none"}, "notes_on_the_results": {"notes": ["The free electrons' plasma energy is 3.98 eV (4.4 at 16° from a, 3.9 at 35° from c and 3.6 along b). The plasmon is given for light polarised in the direction in which the crystal conducts best. With the transitions between bands, the lowest plasmon lies at 10.05 eV, where that polarisation's ε₁ rises through zero and ε₂, with the free electrons' part, is 0.61.", "For light polarised in the direction in which the crystal conducts best, the ε₂ of the transitions between bands is already over 1 at 0.3 eV, the lowest energy that is looked at, so no onset is given. A clear window, in which it stays under 1 just above the plasmon, is looked for only where the plasmon lies under 5 eV.", "At 633 nm, depending on the polarisation, the reflectance runs from 71 to 76%, a contrast of 6 points by the unrounded values.", "The absorption of a small sphere of it in water has no strong, clear peak between 0.5 and 5 eV, but rises to 230 μm² per μm³ by 5 eV. The sphere's plasmon needs ε₁ near −3.5 and a small ε₂."]}, "run_times": {"this_property": ["r²SCAN single point with independent-particle optics (13 atoms, 240 k-points, 174 bands, k·p interpolation between the k-points): 69 s on 16 vCPUs (AMD EPYC)."]}}